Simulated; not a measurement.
{"formula": "FeV(P2O7)2", "space_group": "P1", "property": "electronic permittivity and Born charges", "method": {"name": "HSE06 perturbation theory, with the ions held, on the structure from r²SCAN+U (U = 2.5 eV on Fe and 1 eV on V), in its magnetic order", "program": "dft", "known_error": "In our tests of HSE06 on 15 magnetic insulators, beside four in which it gave no value or didn't finish, the electronic permittivity was typically 6% from the measured one, and no crystal's mean error was much over 10%, except in two compounds of Eu, whose values were 20 and 51% too high."}, "notes": ["The indices and the reflectance, at normal incidence, hold well below the gap and above the vibrations, and the polarisability is by Clausius and Mossotti's relation. A single permittivity is a mean over directions, and the single index and the reflectance follow from the mean electronic permittivity. The principal indices are listed lowest first, and the birefringence is their spread.", "Tensors have x along a and y in the plane of a and b, and a Born tensor is that of the atom at its site's listed position, with a row for each direction of the field. An element's sites are numbered in the structure's order.", "The structure's stability wasn't tested in HSE06.", "The remaining notes are on the crystal's structure and ground state.", "In our tests on oxides, the gap in r²SCAN with a U missed measured ones by 0.5 eV on average, and was about as often too wide as too narrow.", "r²SCAN+U can choose the wrong magnetic order, or give one to a crystal that really has none."], "caution": "Some of these results are doubtful; see the notes after them.", "values": {"electronic_permittivity": 3.52, "refractive_index": 1.88, "principal_refractive_indices": [1.788, 1.881, 1.96], "birefringence": 0.172, "reflectance_below_the_gap": 0.093, "electronic_polarisability_Å3_per_formula_unit": 27.9, "electronic_permittivity_tensor": [[3.71, 0.14, -0.09], [0.14, 3.33, -0.2], [-0.09, -0.2, 3.53]], "born_charges_e": [{"site": "Fe", "mean": 4.43, "tensor": [[4.23, 0.06, -0.57], [0.39, 4.17, -0.14], [0.96, -0.17, 4.87]]}, {"site": "V", "mean": 6.67, "tensor": [[8.0, -0.01, 1.45], [0.74, 5.98, -0.45], [-1.34, -0.6, 6.03]]}, {"site": "P1", "mean": 4.59, "tensor": [[3.9, 0.51, -0.07], [-0.34, 5.44, -1.07], [-0.44, -1.55, 4.44]]}, {"site": "P2", "mean": 4.23, "tensor": [[4.37, 0.23, -0.34], [0.41, 3.69, -1.84], [-0.83, -1.56, 4.63]]}, {"site": "P3", "mean": 4.74, "tensor": [[5.81, 0.25, -0.74], [-0.17, 4.48, 1.43], [0.61, 1.47, 3.92]]}, {"site": "P4", "mean": 4.61, "tensor": [[5.8, 0.41, -0.39], [-0.27, 3.95, 1.04], [0.54, 1.19, 4.06]]}, {"site": "O1", "mean": -2.04, "tensor": [[-1.33, -0.32, -0.18], [-0.25, -2.65, -1.43], [-0.37, -1.49, -2.15]]}, {"site": "O2", "mean": -2.42, "tensor": [[-3.87, 1.61, 1.37], [1.38, -1.83, -0.92], [1.13, -0.9, -1.56]]}, {"site": "O3", "mean": -2.0, "tensor": [[-2.59, -0.63, 0.89], [-0.56, -1.5, 0.52], [1.01, 0.64, -1.9]]}, {"site": "O4", "mean": -2.38, "tensor": [[-3.9, -1.15, -1.92], [-0.63, -1.23, -0.65], [-1.34, -0.76, -2.02]]}, {"site": "O5", "mean": -1.93, "tensor": [[-2.27, 0.6, -0.61], [0.79, -1.54, 0.86], [-0.85, 0.76, -1.98]]}, {"site": "O6", "mean": -2.5, "tensor": [[-1.12, -0.62, 0.37], [-0.75, -3.7, 2.42], [0.68, 2.37, -2.66]]}, {"site": "O7", "mean": -2.16, "tensor": [[-1.63, -0.81, 1.01], [-0.86, -1.86, 1.57], [1.24, 1.54, -2.98]]}, {"site": "O8", "mean": -2.33, "tensor": [[-3.42, -1.47, -1.36], [-1.22, -1.74, -0.92], [-1.17, -0.93, -1.83]]}, {"site": "O9", "mean": -1.97, "tensor": [[-1.33, 0.49, 0.12], [0.85, -3.33, -0.55], [0.09, -0.45, -1.25]]}, {"site": "O10", "mean": -1.87, "tensor": [[-1.97, 0.27, -0.75], [0.55, -1.53, 0.54], [-0.98, 0.48, -2.12]]}, {"site": "O11", "mean": -2.08, "tensor": [[-3.29, 0.98, 1.5], [0.73, -1.27, -0.64], [1.05, -0.63, -1.69]]}, {"site": "O12", "mean": -1.92, "tensor": [[-2.3, -0.85, 0.57], [-1.01, -1.74, 0.66], [0.85, 0.79, -1.73]]}, {"site": "O13", "mean": -1.75, "tensor": [[-1.53, 0.74, -0.02], [0.53, -2.26, 0.42], [-0.17, 0.53, -1.46]]}, {"site": "O14", "mean": -1.91, "tensor": [[-1.56, -0.28, -0.32], [-0.3, -1.55, -0.86], [-0.67, -0.75, -2.61]]}]}, "structure": {"cell": {"a": 4.811, "b": 6.958, "c": 7.948, "alpha": 89.51, "beta": 89.06, "gamma": 74.05}, "sites": [["Fe", "1a", -0.0037, 0.0012, 0.0007], ["V", "1a", 0.4274, 0.5402, 0.4986], ["P", "1a", 0.4546, 0.1588, 0.76], ["P", "1a", 0.6017, 0.7633, 0.1792], ["P", "1a", 0.8202, 0.7726, 0.6864], ["P", "1a", 0.9845, 0.3775, 0.2637], ["O", "1a", 0.0748, 0.1876, 0.168], ["O", "1a", 0.0661, 0.7096, 0.5561], ["O", "1a", 0.1824, 0.1034, 0.8024], ["O", "1a", 0.2477, 0.4401, 0.3229], ["O", "1a", 0.3655, 0.8015, 0.0536], ["O", "1a", 0.386, 0.3458, 0.6434], ["O", "1a", 0.4827, 0.7369, 0.3594], ["O", "1a", 0.6153, 0.6388, 0.6695], ["O", "1a", 0.6453, 0.9923, 0.6321], ["O", "1a", 0.6335, 0.183, 0.9068], ["O", "1a", 0.782, 0.3752, 0.4165], ["O", "1a", 0.781, 0.9078, 0.1866], ["O", "1a", 0.8077, 0.5438, 0.1395], ["O", "1a", 0.9242, 0.7759, 0.8615]], "relaxed_in": "r²SCAN+U (U = 2.5 eV on Fe and 1 eV on V)", "starting_structure": "a calculated one from the Materials Project"}, "ground_state": {"method": "r²SCAN+U", "program": "dft", "energy_above_hull_meV_per_atom": 27, "magnetic_order": "antiferromagnetic"}, "notes_on_the_results": {"notes": ["Where the gap without exact exchange is narrow or closed, as it is here, HSE06's electronic permittivity can be far off."]}, "run_times": {"this_property": ["HSE06 single point (40 atoms, 24 k-points, spin-polarised): 1.9 min on 16 vCPUs (AMD EPYC).", "HSE06 DFPT permittivity and Born charges with their ground state (40 atoms, 24 k-points, further k-points of its own for the field's response, spin-polarised): 12 min on 32 vCPUs (AMD EPYC).", "Together these used 7.0 vCPU-hours."]}}